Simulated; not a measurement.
{"formula": "TiNF", "space_group": "Pmmn", "property": "band gap", "method": {"name": "HSE06, without phonons or spin–orbit coupling, but for the values that name the coupling", "program": "dft", "known_error": "We have no test on such crystals, and in our tests on other compounds of early transition metals HSE06 was usually wider than the measured gap, mostly an edge of absorption, by 0.4 to 1.0 eV."}, "notes": ["Coordinates of k are in the reciprocal axes of the conventional cell."], "caution": "The crystal's structure or ground state is in some doubt; see the notes after the results.", "values": {"band_gap_eV": 1.71, "gap_type": "direct", "valence_top_at": "zone-boundary point k = (0, 0, 0.5)", "conduction_bottom_at": "zone-boundary point k = (0, 0, 0.5)", "least_direct_gap_eV": 1.71, "band_gap_with_spin_orbit_eV": 1.71}, "structure": {"origin_choice": 2, "cell": {"a": 3.049, "b": 3.927, "c": 5.692}, "sites": [["Ti", "2a", 0.25, 0.25, 0.1435], ["N", "2b", 0.25, 0.75, 0.082], ["F", "2b", 0.25, 0.75, 0.6233]], "relaxed_in": "r²SCAN+rVV10", "starting_structure": "a calculated one from the Materials Project"}, "ground_state": {"method": "r²SCAN+rVV10", "program": "dft", "energy_above_hull_meV_per_atom": 60, "band_gap_eV": 0.93, "magnetic_order": "none"}, "notes_on_the_results": {"notes": ["The conduction bands are as low at Γ, to within 0.01 eV.", "Spin–orbit coupling doesn't change the gap in r²SCAN on this structure, and so is taken not to change HSE06's.", "The remaining notes are on the crystal's structure and ground state.", "The crystal's relaxation moved far from the starting structure.", "Another structure of this formula, one built by analogy with a form of ZrNF, in space group P4/nmm, lies 22 meV per atom below the crystal."]}, "run_times": {"this_property": ["HSE06 single point with band energies (6 atoms, 315 k-points, bands at 3 k-points): 14 s on 16 vCPUs (AMD EPYC).", "r²SCAN single point, 2 runs (6 atoms): 4 s (120 k-points) and 5 s (540 k-points) on 4 vCPUs (Intel Xeon 6975P-C).", "r²SCAN single point with band energies, 2 runs (6 atoms, 320 k-points): 6 s (bands at 9 k-points) and 22 s (bands at 294 k-points) on 4 vCPUs.", "r²SCAN+SOC single point with band energies (6 atoms, 210 k-points, with a search for the band edges over many further k-points): 7 s on 16 vCPUs (AMD EPYC).", "Together these used 8.1 vCPU-minutes.", "Of these, the runs added for a study of the band edges with spin–orbit coupling (methods run: r²SCAN, r²SCAN+SOC) used 4.3 vCPU-minutes.", "A calculation may also rest on runs that weren't added for it."]}}